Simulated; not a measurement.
{"formula": "SrFeSn(PO4)3", "space_group": "R-3", "property": "Bader charges", "method": {"name": "r²SCAN+U (U = 2.5 eV on Fe), with Bader's analysis of the density", "program": "our DFT code", "known_error": "In our tests on over 100 crystals, our DFT code's and VASP's mean charges of an element differed by 0.01 e in the median, and by about 0.3 e at most, in perchlorates, where our DFT code's match a calculation with all the electrons."}, "notes": ["A Bader charge is not an oxidation state: in a salt it's usually smaller, and in an alloy it also counts how the atoms share the space.", "Our own script averages the atoms' charges, and gives any maximum of the density on a bond between two like atoms of a non-metal or metalloid to those atoms.", "The values leave out spin–orbit coupling.", "The remaining notes are on the crystal's structure and ground state.", "In our tests on oxides, the gap in r²SCAN with a U missed measured ones by 0.5 eV on average, and was about as often too wide as too narrow.", "r²SCAN+U can choose the wrong magnetic order, or give one to a crystal that really has none."], "caution": "The crystal's structure or ground state is in some doubt; see the notes after the results.", "structure": {"cell": {"a": 8.45, "c": 22.947}, "sites": [["Sr", "3a", 0, 0, 0], ["Sr", "3b", 0, 0, 0.5], ["Fe", "6c", 0, 0, 0.1513], ["Sn", "6c", 0, 0, 0.3516], ["P", "18f", 0.0024, 0.292, 0.7513], ["O", "18f", 0.0134, 0.2108, 0.6924], ["O", "18f", 0.0203, 0.829, 0.5885], ["O", "18f", 0.062, 0.8417, 0.1981], ["O", "18f", 0.0618, 0.8566, 0.9071]], "relaxed_in": "r²SCAN+U (U = 2.5 eV on Fe)", "starting_structure": "a calculated one from the Open Quantum Materials Database"}, "values": {"mean_charges_e": {"Sr": 1.73, "Fe": 2.09, "Sn": 2.77, "P": 3.9, "O": -1.52}, "mean_basin_volumes_Å3": {"Sr": 18.8, "Fe": 7.5, "Sn": 9.5, "P": 2.8, "O": 16.0}}, "ground_state": {"method": "r²SCAN+U", "program": "our DFT code", "energy_above_hull_meV_per_atom": 6, "magnetic_order": "antiferromagnetic"}, "notes_on_the_results": {"notes": ["The remaining notes are on the crystal's structure and ground state.", "Started from a learned potential's guess instead, DFT relaxes the crystal into another form, with space group R-3 and 13.02 Å³ per atom, which is 3 meV per atom lower."]}, "run_times": {"this_property": ["Our DFT code, r²SCAN+U single point with Bader charges (36 atoms, 98 k-points, spin-polarised): 77 s on 16 vCPUs (AMD EPYC)."]}}